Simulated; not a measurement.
{"formula": "NiCuAs2", "space_group": "P-3m1", "property": "Bader charges", "method": {"name": "r²SCAN, with Bader's analysis of the density", "program": "our DFT code", "known_error": "In our tests on over 100 crystals, our DFT code's and VASP's mean charges of an element differed by 0.01 e in the median, and by about 0.3 e at most, in perchlorates, where our DFT code's match a calculation with all the electrons."}, "notes": ["A Bader charge is not an oxidation state: in a salt it's usually smaller, and in an alloy it also counts how the atoms share the space.", "Our own script averages the atoms' charges, and gives any maximum of the density on a bond between two like atoms of a non-metal or metalloid to those atoms.", "Electrons between the atoms, as in an electride, count as an atom's unless the density has a maximum there."], "structure": {"cell": {"a": 3.73, "c": 4.992}, "sites": [["Ni", "1a", 0, 0, 0], ["Cu", "1b", 0, 0, 0.5], ["As", "2d", "1/3", "2/3", 0.2185]], "relaxed_in": "r²SCAN", "starting_structure": "a calculated one from the Alexandria database"}, "values": {"mean_charges_e": {"Ni": 0.07, "Cu": 0.29, "As": -0.18}, "mean_basin_volumes_Å3": {"Ni": 11.0, "Cu": 12.0, "As": 18.6}}, "ground_state": {"method": "r²SCAN", "program": "our DFT code", "energy_above_hull_meV_per_atom": 56, "magnetic_order": "none"}, "run_times": {"this_property": ["Our DFT code, r²SCAN single point with Bader charges (4 atoms, 3,888 k-points): 30 s on 4 vCPUs (AMD EPYC)."]}}